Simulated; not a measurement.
{"film": "amorphous In–Zn oxide (In:Zn = 5:1)", "defect": "one H in an oxygen vacancy", "method": "Plane-wave PAW DFT in VASP 6.6.1, with the potentials In_d, Ga_d_GW, Zn, O and H, at 450 eV, in a periodic amorphous cell of about 72 metal atoms, made self-consistent at the one k-point (¼, ¼, ¼). Each run begins with a rough one in PBEsol, which in a charged cell gives a BRMIX warning, as it starts from neutral atoms. Every run is a single point at a structure that r²SCAN relaxed in our DFT code, in a cell that a learned potential had quenched. A defect's structure is a minimum from a search about one site. It needn't be the lowest there, nor its charge the stable one. The cell has one defect for about 100 O, and a uniform background cancels any charge. Its O are matched to the perfect film's by the least movement, which also names any vacant site, and a distance from the defect is from the nearest of that site and its H. r²SCAN and LAK are meta-GGAs, and HSE06 is a screened hybrid. A quadrupole coupling, as NMR sees it, is C_Q = eQV_zz/h, where V_zz is the largest principal value in size of the electric field gradient at the nucleus, with the atoms at rest and no spin. η is that tensor's asymmetry, from 0 to 1, and near 1 the sign of C_Q means little. Q is 2.85783 for ²H, −25.58 for ¹⁷O, 772 for ¹¹⁵In, 107 for ⁷¹Ga and 122 for ⁶⁷Zn, in mb (Pyykkö, Mol. Phys. 116, 1328, 2018), the last good to 8%. The cores are frozen, so their polarisation is left out. The atoms described are any H, any hydroxyl's O, the nearest metal to any H on metal and, where electrons are trapped, the nearby metal or pair of metals whose spheres gain most s electrons in r²SCAN. Beside an H, those must also match the metals that hold the electrons in our DFT code. If that leaves no O or no metal, the most changed one is added, which is that within 4 Å whose 1s level the defect moves most, up or down. In, Ga and Zn count as bonded to O within 2.65, 2.35 and 2.5 Å, and to H within 2.45, 2.2 and 2.25, and H to O within 1.3.", "film's_making": "The film is modelled by 7 cubic, periodic and stoichiometric cells of 174 atoms, with no surface and no hydrogen of their own. A learned potential cooled each from a melt, at 30 K/ps from 1,900 to 700 K, at no pressure. Most compositions were cooled more slowly, but those like this one then tend to crystallise. 1 more of this film's cells was dropped for beginning to crystallise. r²SCAN relaxed the cells to zero pressure, though a cube keeps a shear stress of about 1 GPa, and aged them: it put a vacancy (neutral, and +2) or a proton at each O, or a hydride beside each metal atom, relaxed, undid that and relaxed again, and kept any form that was over 0.04 eV lower with no O–O or metal–metal bond. A wider search can still find lower ones. A sputtered or ALD film isn't made so, and its structure may differ.", "known_errors": "Against PySCF's r²SCAN with all electrons in 11 small molecules, the gradients at In, Ga and Zn were on average 10 to 12% too small with the usual potentials, and 2 to 4% with semicore ones, which free the next s and p shells. With either they were about 4% too small at O, and 3% too large at H. In four cells of amorphous InGaZnO₄, semicore potentials raised In's by 10%, Ga's by 9% and Zn's by 4%. No value here is corrected for that. In five defects' cells with the usual potentials, a cutoff of 600 eV or four k-points moved an element's in r²SCAN by under 1% on average. No larger cell was tried, and no second code has repeated a film.", "lab_check": "Against seven measured couplings of Zn, Ga and O in crystalline oxides and hydroxides, r²SCAN's median miss was 20%, which misses our bar of 15%, LAK's 20% and HSE06's 18%. r²SCAN's were 20 to 26% too small at three Ga, 43% at the one Zn, and up to 17% too large at three O. With semicore potentials, which we tried afterwards, its median miss was 18%. We found none at In or H, or in a film.", "series": "Quadrupole couplings: single H atoms in oxygen vacancies in amorphous In–Zn oxide (In:Zn = 5:1)", "cell": {"name": "cell 2, site 136", "atoms_with_no_defect": "In60 Zn12 O102", "side_Å": 13.31, "film's_density_g/cm³": 6.63}, "charge": "+1", "hydrogen_is": "H on metal", "metals_about_the_vacant_site_in_the_perfect_film": "In4", "atoms_within_4_Å_of_the_defect_or_described_below,_by_their_numbers_in_this_cell,_xyz_in_Å": "the vacant site: 0.30 0.03 0.06; H 173: 0.00 0.00 0.00; In 49: -1.08 0.50 1.41; In 6: -0.67 0.04 -1.91; O 107: 3.02 -0.52 -0.12; In 59: 2.72 1.11 0.99; O 116: 1.34 -0.24 -2.61; O 172: -1.12 2.58 0.63; In 50: 2.09 -1.81 -1.40; O 138: -1.21 -1.56 2.23; O 128: -2.58 1.01 -1.40; O 101: -1.21 -2.04 -2.05; O 110: 2.09 2.48 -0.85; O 79: 1.52 -2.90 0.46; O 103: -0.34 2.21 -2.34; O 72: -3.17 0.20 1.15; O 167: 2.57 -0.32 2.64; O 165: -0.75 1.15 3.36; O 163: 1.89 2.70 1.96; In 18: 0.28 3.61 -0.64; Zn 68: 1.54 2.15 -2.87; Zn 60: -3.07 -1.70 1.60; In 35: 2.86 -2.26 1.91", "nuclei": [{"nucleus": "²H of atom 173", "is": "an H on metal", "neighbours_(and_how_many_O_each_metal_has)": "In at 1.84 Å (4 O), In at 2.03 Å (5 O); nearest O at 2.88 and 2.94 Å", "C_Q_MHz": {"r²SCAN": 0.048, "LAK": 0.051, "HSE06": 0.05}, "η": {"r²SCAN": 0.41, "LAK": 0.4, "HSE06": 0.42}}, {"nucleus": "¹⁷O of atom 116", "is": "the most changed O within 4 Å", "neighbours_(and_how_many_O_each_metal_has)": "In at 2.10 Å (5 O), In at 2.13 Å (5 O), In at 2.14 Å (5 O), Zn at 2.41 Å (5 O)", "from_the_defect_Å": 2.88, "in_the_perfect_film": "In at 2.08 Å (5 O), Zn at 2.16 Å (5 O), In at 2.19 Å (6 O), In at 2.20 Å (6 O)", "moved_from_there_Å": 0.2, "in_the_perfect_film_in_r²SCAN": {"C_Q_MHz": 5.14, "η": 0.44}, "C_Q_MHz": {"r²SCAN": 5.37, "LAK": 4.97, "HSE06": 5.69}, "η": {"r²SCAN": 0.54, "LAK": 0.54, "HSE06": 0.54}}, {"nucleus": "¹¹⁵In of atom 49", "is": "the nearest metal to an H on metal", "neighbours": "O at 2.08, 2.13, 2.22 and 2.22 Å; H at 1.84 Å; nearest metal Zn at 2.97 Å", "from_the_defect_Å": 1.84, "in_the_perfect_film": "O at 2.07, 2.10, 2.12, 2.19 and 2.27 Å; nearest metal Zn at 2.94 Å", "moved_from_there_Å": 0.12, "in_the_perfect_film_in_r²SCAN": {"C_Q_MHz": -113, "η": 0.41}, "C_Q_MHz": {"r²SCAN": -155, "LAK": -155, "HSE06": -162}, "η": {"r²SCAN": 0.46, "LAK": 0.46, "HSE06": 0.48}}], "other_atoms_within_4_Å": {"columns": "the atom (and its neighbours), its distance from the defect in Å, C_Q in MHz in the perfect film in r²SCAN, the same here in r²SCAN, LAK and HSE06, and η here in r²SCAN", "rows": ["In 6 (5 O and 1 H, was 6 O) 2.03 -99 60 59 68 0.73", "O 107 (In3) 2.78 4.36 4.76 4.47 4.98 0.99", "In 59 (5 O) 2.80 -414 -433 -432 -458 0.58", "O 172 (In4) 2.88 -2.48 -1.94 -1.85 -2.00 0.17", "In 50 (5 O, was 6 O) 2.96 231 373 370 394 0.94", "O 138 (In2Zn2) 2.98 2.27 2.17 1.96 2.33 0.19", "O 128 (In4) 3.11 2.03 2.35 2.20 2.48 0.75", "O 101 (In3Zn, was In4) 3.13 4.40 3.75 3.51 3.98 0.96", "O 110 (In3Zn) 3.17 -3.77 3.93 3.68 4.18 0.95", "O 79 (In3Zn) 3.20 -2.30 -2.71 -2.46 -2.88 0.90", "O 103 (In3Zn, was In4Zn) 3.24 -0.76 1.20 1.10 1.31 0.62", "O 72 (In2Zn2) 3.37 -3.53 -3.03 -2.90 -3.20 0.82", "O 167 (In3) 3.45 4.18 3.72 3.47 3.89 0.15", "O 165 (In3, was In3Zn) 3.63 2.42 3.80 3.50 4.09 0.20", "O 163 (In3) 3.64 4.24 3.59 3.34 3.77 0.06", "In 18 (5 O) 3.65 203 201 198 213 0.48", "Zn 68 (5 O) 3.82 22.3 34.8 35.5 34.8 0.52", "Zn 60 (4 O) 3.86 -16.8 -17.6 -17.8 -18.3 0.14", "In 35 (5 O, was 4 O) 3.90 134 119 118 124 0.56"]}, "run_times": ["r²SCAN ground state, with core levels and field gradients, in VASP, 2 runs (174 atoms): 627 to 817 s each on 16 vCPUs (AMD EPYC).", "LAK ground state, with core levels and field gradients, in VASP (174 atoms): 817 s on 16 vCPUs (Intel Xeon).", "HSE06 ground state, with core levels and field gradients, in VASP (174 atoms): 2,971 s on 16 vCPUs (AMD EPYC)."]}